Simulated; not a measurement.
{"formula": "Ba6Ge2NH", "space_group": "P2_1/c", "property": "band gap", "method": {"name": "HSE06, without phonons or spin–orbit coupling, but for the values that name the coupling", "program": "dft", "known_error": "In our tests on 27 semiconductors to which it gave under 1 eV, HSE06 missed the measured gap by 0.2 eV on average."}, "notes": ["HSE06's band edges were sought on its k-mesh, at points where the ground state's bands lie at or near their edges, and where its own levels pointed to a narrower gap. So a place that symmetry doesn't fix is usually taken from those bands, and is only rough.", "Coordinates of k are in the reciprocal axes of the conventional cell."], "structure": {"cell": {"a": 7.594, "b": 7.769, "c": 13.252, "beta": 124.88}, "sites": [["Ba", "4e", 0.1563, 0.0196, 0.2405], ["Ba", "4e", 0.2394, 0.715, 0.0428], ["Ba", "4e", 0.3291, 0.1982, 0.0456], ["Ge", "4e", 0.2641, 0.0469, 0.7492], ["N", "2a", 0, 0, 0], ["H", "2d", 0.5, 0, 0.5]], "relaxed_in": "r²SCAN+rVV10", "starting_structure": "a calculated one from the Alexandria database"}, "values": {"band_gap_eV": 0.89, "gap_type": "indirect", "valence_top_at": "near k = (0.07, 0.13, −0.23)", "conduction_bottom_at": "Γ", "least_direct_gap_eV": 0.93, "least_direct_gap_at": "Γ", "band_gap_with_spin_orbit_eV": 0.89}, "ground_state": {"method": "r²SCAN+rVV10", "program": "dft", "energy_above_hull_meV_per_atom": 0, "band_gap_eV": 0.69, "magnetic_order": "none"}, "notes_on_the_results": {"notes": ["At their nearest, the two edges' k-points lie 0.15 Å⁻¹ apart.", "Spin–orbit coupling doesn't change the gap in r²SCAN on this structure, and so is taken not to change HSE06's."]}, "run_times": {"this_property": ["HSE06 single point with band energies (20 atoms, 24 k-points, bands at 5 k-points): 34 s on 32 vCPUs (AMD EPYC).", "r²SCAN single point (20 atoms, 18 k-points): 33 s on 4 vCPUs (Intel Xeon).", "r²SCAN single point (20 atoms, 72 k-points): 21 s on 16 vCPUs (Intel Xeon).", "r²SCAN single point with band energies, 2 runs (20 atoms, 36 k-points): 20 s (bands at 20 k-points) and 46 s (bands at 97 k-points) on 16 vCPUs (Intel Xeon).", "r²SCAN+SOC single point with band energies (20 atoms, 24 k-points, with a search for the band edges over many further k-points): 83 s on 16 vCPUs (Intel Xeon).", "Together these used 66 vCPU-minutes.", "Of these, the runs added for a study of the band edges with spin–orbit coupling (methods run: r²SCAN, r²SCAN+SOC) used 48 vCPU-minutes.", "A calculation may also rest on runs that weren't added for it."]}}